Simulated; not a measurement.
{"formula": "AgSe2O5", "space_group": "Pbcn", "property": "refractive index and optical absorption", "method": {"name": "r²SCAN by independent particles, moved to HSE06's gap, without excitons, local fields, phonons or spin–orbit coupling", "program": "dft", "known_error": "We have no test on magnets, and in our tests on 54 other crystals with direct gaps over 1.2 eV, it missed the refractive index measured below the gap by 3% on average."}, "notes": ["The onsets share the error of HSE06's gap. We have no test on such magnets, and in our tests on 44 magnetic insulators of 3d metals HSE06 missed the measured gap by 0.7 eV on average.", "The remaining notes are on the crystal's structure and ground state.", "r²SCAN can choose the wrong magnetic order, or give one to a crystal that really has none."], "caution": "Some of these results are doubtful; see the notes after them.", "values": {"refractive_index_at_long_wavelengths": 2.41, "electronic_permittivity": 5.83, "refractive_index_at_589_nm": 2.39, "refractive_index_at_589_nm_by_polarisation": {"along a": 2.41, "along b": 2.48, "along c": 2.33}, "birefringence_at_long_wavelengths": 0.197, "birefringence_at_589_nm": 0.149, "abbe_number": null, "onset_of_direct_absorption_at_1_per_μm_eV": 1.62, "onset_above_band_gap_eV": 0.07, "onset_of_direct_absorption_at_10_per_μm_eV": 1.75, "direct_absorption_at_589_nm_per_μm": 24, "efficiency_of_an_ideal_solar_cell_0.5_μm_thick_by_direct_absorption_percent": 28.7}, "structure": {"cell": {"a": 6.705, "b": 11.457, "c": 6.344}, "sites": [["Ag", "4c", 0, 0.0671, 0.25], ["Se", "8d", 0.1243, 0.3453, 0.0355], ["O", "4c", 0, 0.4255, 0.25], ["O", "8d", 0.1715, 0.0644, 0.5314], ["O", "8d", 0.2091, 0.228, 0.1589]], "relaxed_in": "r²SCAN", "starting_structure": "a calculated one from the Alexandria database"}, "ground_state": {"method": "r²SCAN", "program": "dft", "energy_above_hull_meV_per_atom": 47, "magnetic_order": "antiferromagnetic"}, "notes_on_the_results": {"notes": ["Every transition is moved up by 1.23 eV, which makes the least direct gap 1.62 eV, as in HSE06. The band gap in HSE06 is 1.55 eV, and without phonons nothing is absorbed between the two.", "The transition across r²SCAN's least direct gap is weak: its Kane energy 2|p|²/m is 0.04 eV, as a mean over polarisations (0.00 along a, 0.00 along b and 0.11 along c). Several states lie at each end, and the Kane energy is summed over those at one end. No transition at that point up to 3.0 eV higher has a mean Kane energy of 1 eV.", "Up to 9 eV, the mean ε₂, smoothed by 0.1 eV, has 5 peaks, of which the lowest in energy and the most prominent are 7.2 at 1.9 eV, 2.3 at 3.5 eV, 3.9 at 6.4 eV and 3.7 at 8.6 eV.", "Light of 589 nm lies above the direct gap, so the index there is the real part of a complex one, which we haven't tested and which can change fast with the wavelength. The mean index doesn't rise from 656 nm to 486, where it is 2.46 and 1.93, so it has no Abbe number.", "Sunlight (AM1.5G) offers 27.3 mA/cm² above the band gap of 1.55 eV, of which a film 500 nm thick on a mirror, with no reflection at its front, absorbs 24.9 by direct transitions. With only the radiative loss of a perfect absorber with that gap, a film's efficiency would be 28.7%. That is as uncertain as the absorption near the edge.", "The shift exceeds the gap that it corrects, so the strength of the absorption near the edge is uncertain. Where that absorption is strong, the index is uncertain too, even at long wavelengths. In a magnet one shift for all transitions is crude, and those within an ion's own shell, which colour many such crystals, are missing. Local fields, which are strong in a molecule or a molecular ion, would lower the index most along its bonds, and can halve the birefringence.", "The remaining notes are on the crystal's structure and ground state.", "Another structure of this formula, one built by analogy with a form of CuSe₂O₅, in space group C2/c, lies 43 meV per atom below the crystal.", "Without a U, the gap in r²SCAN of a compound with moments on an open d shell can be several times too narrow."]}, "run_times": {"this_property": ["HSE06 single point with band energies (64 atoms, 4 k-points, bands at 9 k-points, spin-polarised): 4.3 min on 32 vCPUs (Intel Xeon).", "r²SCAN single point with independent-particle optics (64 atoms, 48 k-points, 24-point k-mesh for the optics, 526 bands, k·p interpolation between the k-points, spin-polarised): 7.3 min on 16 vCPUs (Intel Xeon).", "r²SCAN single point with independent-particle optics (64 atoms, 48 k-points, 1 k-point for the optics, 74 empty bands, spin-polarised): 5.0 min on 16 vCPUs (Intel Xeon).", "Together these used 5.6 vCPU-hours."]}}